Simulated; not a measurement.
{"formula": "TeO2", "space_group": "P2_12_12_1", "property": "a calculation that gave no result", "of": {"calculation": "a search for hops in a learned potential", "settings": {"ion": "O", "by": "interstitial"}}, "method": {"name": "a search for hops in a learned potential, for the crystal as relaxed in r²SCAN", "program": "UPET 0.3.1, and the DFT code"}, "notes": ["The remaining notes are on the crystal's structure and ground state.", "The gap in r²SCAN is typically 20 to 30% too narrow, by our tests.", "With spin–orbit coupling a gap in r²SCAN is usually too narrow, so it needn't be nearer the real one than the gap without."], "caution": "Some of these results are doubtful; see the notes after them.", "structure": {"cell": {"a": 4.433, "b": 4.882, "c": 8.785}, "sites": [["Te", "4a", 0.1184, 0.0321, 0.3975], ["O", "4a", 0.1712, 0.2464, 0.2246], ["O", "4a", 0.2252, 0.3572, 0.5397]], "relaxed_in": "r²SCAN", "starting_structure": "a measured one from the Crystallography Open Database"}, "ground_state": {"method": "r²SCAN", "program": "dft", "energy_above_hull_meV_per_atom": 0, "magnetic_order": "none"}, "notes_on_the_results": {"notes": ["No barrier is given for interstitial O, since the search in the learned potential failed to reach the saddle of a hop that may decide the barrier, and a second search, in PET-OMat, gave no sound path either. So DFT had no sound path to calculate. The search ran in the learned potential PET-MAD, in a supercell of 48 atoms that repeats every 9.8 Å, with the crystal's lattice held. The interstitial and its saddles were then relaxed again in a cell of 288 atoms (17.1 Å), whose energies are given. The potential has no notion of charge. The interstitial can rest in several forms. Form A is at (0.71, 0.25, 0.06), with 1 Te at 1.80 Å, 1 more Te at 2.36 Å and 6 O at 2.59 to 2.94 Å. Form B, which is 0.71 eV higher, is a pair of O atoms 2.46 Å apart that share one O1 site. Energies are counted from the interstitial's lowest form. The interstitial's lowest hops are one from form A to form A, of 2.42 Å, with its saddle at 0.19 eV (1.06 in the smaller cell); one from form A to form B, in which 2 atoms move together, by 2.04 and 0.76 Å, at 1.57 eV in the smaller cell. A saddle that is given only for the smaller cell couldn't be followed into the larger. Of 12 candidate hops, 2 were followed to a saddle. As the potential relaxes them, without DFT, the hops that it followed to a saddle cross the crystal along a at 0.19 eV, which fails a check and may be far off. That figure doesn't count as a value. Halfway along, and roughly relaxed by the potential in the smaller cell, 2 hops whose saddles weren't reached lie at 0.74 eV and 0.95 eV. The search broke down there, so that is no result. One of their bands had its highest image at 21.78 eV when given up, which is no result either. The search was then repeated with PET-OMat as the potential. As the potential relaxes them, without DFT, the hops that it followed to a saddle cross the crystal along a at 0.84 eV, which is at best an upper limit. That figure doesn't count as a value. Halfway along, and roughly relaxed by the potential in the smaller cell, 2 hops whose saddles weren't reached lie at 0.11 eV (though its saddle is probably over 0.70) and 0.45 eV (though its saddle is probably over 0.70). The search broke down there, so that is no result. Their bands had their highest images at 6.97 eV and 12.45 eV when given up, which is no result either. Every barrier, place, length and energy here, but the perfect crystal's, comes from structures that the learned potential relaxed and DFT didn't. Fixed settings of the search for hops, unless a run says otherwise: BFGS relaxes the defect's forms to 0.015 eV/Å or for 150 steps, whichever comes first. A band starts with 5 to 9 images between its ends, and has springs of 1 eV/Å² and the improved tangent. FIRE moves it to 0.3 eV/Å or for 25 steps, and then, with its top image climbing and looser limits for the others, to 0.04 eV/Å or for 80 steps. A band that passes a resting place is split there. A top image that hasn't settled is then moved on its own, by BFGS. A hop is given up if its ends relax to other places, if over 0.12 eV/Å is left on its top image, or if an atom jumps over 2.2 Å between images. In a larger cell BFGS relaxes each form and saddle to 0.01 eV/Å or for 110 steps, with a saddle kept from moving along its band. Any band still running 120 minutes into the search is stopped, and so is any relaxation at 180 minutes. Within one search, any second potential only recalculates the energies, with no atom moved, and its figures aren't given here.", "In hindsight, the atoms don't move in step in the hop whose moves are 2.04 and 0.76 Å, though they're said to move together. At the top of its path, at least one of them has under a third of the fastest one's pace, for the length of its move."]}, "run_times": {"this_calculation": ["The learned potential PET-MAD, relaxations and nudged elastic bands for an interstitial's hops (49 atoms, at least 2 paths, minima and saddles relaxed again with 289 atoms): 49 min on 16 vCPUs (AMD EPYC).", "The learned potential PET-OMat, relaxations and nudged elastic bands for an interstitial's hops (49 atoms, at least 10 paths, minima and saddles relaxed again with 289 atoms): 36 min on 16 vCPUs (AMD EPYC).", "Together these used 23 vCPU-hours."]}}